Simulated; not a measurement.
{"formula": "SiO2", "space_group": "P3_221", "property": "point defect", "of": {"defect": "Er on Si's site"}, "method": {"name": "DD-RSH-CAM supercell at one k-point, with the atoms relaxed from where r²SCAN left them after a search in PBEsol, and corrected for its size, with the 4f electrons of Er held in the core, as many as Er³⁺ has", "program": "VASP 6.6.1, with our DFT code for the band gap and the permittivities, and pydefect 0.10.1 for the correction", "known_error": "This sort of defect wasn't checked systematically, but donors' levels deeper than 0.1 eV were 0.4 eV from measured ones on average, and anion vacancies' 0.2 eV; any level at which the 4f shell of Er gains or loses an electron is missing, and so is any charge that needs one; those tests had no relaxation in the hybrid. This method failed a later check on impurities of many sorts, though it would have passed without the cases in Ge. It missed 6 of 24 measured levels, and we allowed at most a fifth. With each missed one put at a band edge, it was off by 19% of the gap on average, and a guess of mid-gap by 28%. That leaves out 82 more, which it hadn't settled or hadn't been run for. Of the 17 in hosts other than Ge it missed 3, and was off by 14%, against that guess's 25%."}, "notes": ["Charges from +3 to −1 were calculated, in a supercell of 72 atoms whose images lie 9.8 Å apart. There, at one mean-value k-point, away from Γ, VASP relaxed 29 defect structures with PBEsol, and then, with r²SCAN, the best at each charge that the defect held. A relaxation stops, often at its first step in the second functional, once it is predicted to gain under 4 meV more in the first or 8 meV in the second, and that gain is counted. One that runs out of steps may have up to 50 meV left. The size correction (after Kumagai and Oba) uses a static permittivity of 4.4 to 4.6 by axis.", "The remaining notes are on the crystal's structure and ground state.", "The gap in r²SCAN is typically 20 to 30% too narrow, by our tests."], "caution": "Some of these results are doubtful; see the notes after them.", "values": {"stable_charges": null, "transition_levels": null}, "structure": {"cell": {"a": 4.923, "c": 5.418}, "sites": [["Si", "3a", 0.4693, 0, "2/3"], ["O", "6c", 0.1448, 0.7315, 0.5483]], "relaxed_in": "r²SCAN", "starting_structure": "a measured one from the Crystallography Open Database"}, "ground_state": {"method": "r²SCAN", "program": "our DFT code", "energy_above_hull_meV_per_atom": 0, "magnetic_order": "none"}, "notes_on_the_results": {"notes": ["The defect's levels aren't settled, since at a charge of +2 the whole cell rearranged. Started from the same rearrangement, the perfect supercell gains nothing that matters in PBEsol, so the rearrangement is the defect's own, and reaches too far for this cell. The study goes on without counting those runs of the defect, so none of the numbers below is settled.", "VASP then relaxed the perfect cell and seven of the defect's structures in DD-RSH-CAM, on the same lattice. The perfect cell's atoms moved by up to 0.12 Å, which gained 1.12 eV, and the defect's structures were given the same moves beforehand. The valence-band top is the perfect cell's highest level, moved by r²SCAN's step from its k-point to the true top. The gap of 10.94 eV is DD-RSH-CAM's by our DFT code on r²SCAN's structure, plus the 0.09 eV by which relaxing widened it at the cell's k-point. DD-RSH-CAM's share of exact exchange falls from 100% at short range to 42% at long range, which is the inverse of the crystal's electronic permittivity, and is half way between at 0.3 Å.", "Its levels in DD-RSH-CAM aren't settled, since not every run finished soundly.", "Counting from the valence-band top, the study from r²SCAN's energies, in HSE06's gap of 7.8 eV, has (+1/0) unsettled at 0.46 eV; (0/−1) at 2.54 eV. That puts (0/−1) 5.24 eV below HSE06's conduction-band bottom. That study's energy at a charge of 0 isn't plain r²SCAN's, whose self-interaction tends to spread a carrier. The trapped hole's energy is taken from its orbital, as calculated in the same structure without that carrier.", "These further numbers aren't settled. DD-RSH-CAM has only a state at a charge of −1, and so no level.", "No functional gave this defect settled charges or levels, so there are none to compare."]}, "run_times": {"this_property": ["Our DFT code, r²SCAN DFPT permittivity and Born charges with their ground state (9 atoms, 5×5×5 k-mesh, further k-points of its own for the field's response): 7 s on 4 vCPUs (AMD EPYC 9R45).", "Our DFT code, RPA@r²SCAN dielectric matrix at one q-point with its ground state (9 atoms, 9 k-points, 1,021 empty bands, 150 eV screening cutoff): 10 s on 16 vCPUs (AMD EPYC).", "Our DFT code, DD-RSH-CAM single point (9 atoms, 4×4×4 k-mesh): 12 s on 16 vCPUs (AMD EPYC).", "Our DFT code, DD-RSH-CAM's screened stand-in single point with band energies (9 atoms, 4×4×4 k-mesh, bands at 3 k-points): 17 s on 16 vCPUs (AMD EPYC).", "Our DFT code, r²SCAN single point (9 atoms, 5×5×5 k-mesh): 3 s on 4 vCPUs (AMD EPYC).", "Our DFT code, HSE06 single point with band energies (9 atoms, 4×4×4 k-mesh, bands at 3 k-points): 11 s on 16 vCPUs (AMD EPYC).", "Our DFT code, r²SCAN single point with band energies (9 atoms, 180 k-points, bands at 4 k-points): 4 s on 4 vCPUs (AMD EPYC).", "Our DFT code, r²SCAN DFPT Γ-point phonons, permittivity and Born charges with their ground state (9 atoms, 5×5×5 k-mesh, further k-points of its own for the field's response): 11 s on 16 vCPUs (AMD EPYC).", "pydefect, finite-size charge corrections, 38 runs: 2 to 4 s each on 4 vCPUs (AMD EPYC), summing to 1.7 min.", "Its runs, timed or not, include those on the perfect crystal, and the semilocal search for the defect's structures."]}}